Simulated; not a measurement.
{"step": "MoO2(acac)2* → MoO2(acac)* + acac*", "covered_by": "O*, 16 in the cell, or 9.1 a nm²", "abbreviations": {"acac": "acetylacetonate, C5H7O2"}, "face": "Mo(110)", "about": "Part of a network of reactions for the thermal atomic layer deposition of Mo on itself. The slab was cut from the crystal at rev-vdW-DF2's lattice (a = 3.149 Å), and is 6.7 Å thick, with its lowest 50% of atoms held. In rev-vdW-DF2's tests of this slab with Cl, CO and an adatom, a finer k-mesh than the energies' moved an energy of adsorption by up to 0.03 eV (1.5%), a wider cell (where the site was the same) by 0.02 eV (0.8%), and more held layers by 0.02 eV (0.9%), where the percentages are of those energies' mean size. ", "method": "Plane-wave PAW DFT in our DFT code. rev-vdW-DF2 made the structures and vibrations, from starts that learned potentials proposed, and r²SCAN+rVV10, optB88-vdW and RPBE are single points on those structures. optB88-vdW is close kin to rev-vdW-DF2, so their agreement shows little. RPBE has no dispersion, so it binds large fragments too weakly, to the slab and to each other. A star marks what is adsorbed. Energies are electronic, with no zero-point energy unless they say so. PET-MAD ran with D3 dispersion. The slab is Mo100, with its lowest 50 atoms held, in a cell of 1.75 nm² by 27.5 Å, with a dipole correction. Its k-mesh is 2×2 shifted for structures and 3×3 for energies, which are extrapolated from a Gaussian smearing of 0.2 eV. Each energy had a search for lower electronic states. rev-vdW-DF2's also tested for a magnet, and the other methods have spin only where it found one. In a bond or a structure the slab's atoms are marked (s) and the layer's (l), and z is from the slab's highest atom under the layer alone. Atoms count as bonded within 1.22 times the sum of their covalent radii plus 0.1 Å, and hollows of different stacking aren't told apart. Wavenumbers are with the slab held still, so by the reduced mass the stretch of a bond to one of its atoms is too low, by up to about half where that atom is much the lighter. The layer is held still too, so the stretch of a heavy atom's bond to one of its light atoms can be several times too low. The layer's copies are spectators, and whatever the equation names is added to them. Every structure has that same count, which stay whole on the slab but are arranged anew, and its energy is taken against the layer alone, as its own search arranged it, which needn't be the lowest way. What is added can squeeze the spectators into the rest of a small cell, which can cost more than on a wide face at this coverage. Only a metal atom that is added, bare or in a complex, may bond to spectators, and not if one of its ligands is their like. Any other bond to one counts as another species, and so as another step. Whether such a layer would form, or last at a process's temperature, isn't tested here. Each reactant and product is at its lowest found, in a cell of its own with the whole layer. But MoO2(acac)2* was sought by landing the free molecule, so a lower form may lie behind a barrier. A path may pass through such a form, and the values still count from the given one.", "the_layer_alone_in_rev-vdW-DF2": {"copies_by_their_bonds": {"O to 3 Mo": 15, "O to 4 Mo": 1}}, "search": "The learned potential PET-MAD began 32 scans, tried tops in 32 further arrangements of the spectators, and refined the lowest. DFT tried 1 of its lowest paths, and a lower one may exist. Moves between sites, of the spectators too, are taken to be faster than the step.", "known_errors": ["Against 15 barriers of small molecules on Ru, Rh, Ir and NiAl, derived from measurements (three are those of functionals that match molecular beams, one of them RPBE), the mean absolute error was 0.41 eV (46% of the mean size) in rev-vdW-DF2, 0.50 (55%) in r²SCAN+rVV10, 0.35 (39%) in optB88-vdW and 0.16 (18%) in RPBE. On average rev-vdW-DF2 put the 7 from the gas 0.56 eV (77%) too low, the 5 splittings on the surface 0.29 eV (31%) too low and the 3 recombinations 0.28 eV (22%) too high. In rev-vdW-DF2, 29 differences between them of over 0.2 eV (0.87 on average) were 58% off, and 86% had the right sign. So rev-vdW-DF2 missed our pass mark (0.2 eV and 25%, with differences under 50% off and 85% right in sign). RPBE met it. Trends between faces are barely tested. No measured case had a halogen, a precursor or a large ligand, or was on Mo or a silicide.", "In all 26 whole reactions that were checked against tabulated enthalpies (of metal halides, carbonyls and RuO₄), all four methods put the way from the gaseous precursor to the film too far uphill, by a mean 1.6 to 1.9 eV a molecule (47% to 57% of the mean size). Their spread doesn't show this error, and how it's shared among the steps is unknown.", "That check is of clean faces. Among spectators only two values were checked, water's binding among O on Ru and CO's barrier to burning among O on Rh (with 0.44 of a layer, against the measured 0.5), and the mean absolute error was 0.18 eV (20% of the mean size) in rev-vdW-DF2, 0.33 (37%) in r²SCAN+rVV10, 0.18 (21%) in optB88-vdW and 0.27 (30%) in RPBE. These are too few for a pass.", "A lower arrangement may exist. A fragment that is no step's reactant has seldom had such a start.", "Of 161 random states and tops on covered faces, a search twice as long from another seed found one lower by over 0.1 eV for 29 (18%), by 1.12 eV at most, and only a higher one for 25. It found one for 1 of the 2 that had none.", "In 14 random cases with no spin in the narrower cells, VASP's r²SCAN+rVV10 gave the saddles' heights over their two ends within 0.008 eV of this program's on average (1.0% of their mean size), and 0.04 eV at worst."], "outcome": "The top is a saddle that was converged on DFT's forces, with a negative curvature along its mode. DFT relaxations from its two sides gave the structures before and after it. Those could stop at 0.05 eV/Å, so either may be a shelf and no true minimum. It's the highest point of a path of several stages, not all of which DFT followed. The reactants are still whole on both sides of this saddle, so it only changes how they're bound. A further search went on from there towards the products, and its top lies 0.58 eV lower in rev-vdW-DF2.", "top_above_the_reactants_eV": {"covered": {"rev-vdW-DF2": 1.17, "r²SCAN+rVV10": 1.22, "optB88-vdW": 0.99, "RPBE": 0.76, "range": "0.46 eV, 44% of their mean size (0.23 eV without RPBE)"}}, "top_above_the_free_molecule_eV": {"covered": {"rev-vdW-DF2": -3.94, "r²SCAN+rVV10": -4.51, "optB88-vdW": -4.06, "RPBE": -0.56, "range": "3.95 eV, 121% of their mean size (0.57 eV without RPBE)", "signs": "agree"}, "clean": {"rev-vdW-DF2": -5.96, "r²SCAN+rVV10": -6.57, "optB88-vdW": -5.92, "RPBE": -2.52}}, "rise_of_the_top_from_the_clean_face_eV": {"rev-vdW-DF2": 2.02, "r²SCAN+rVV10": 2.06, "optB88-vdW": 1.85, "RPBE": 1.96, "range": "0.21 eV, 11% of their mean size (0.21 eV without RPBE)", "signs": "agree"}, "entrance": "PET-MAD pressed the molecule through the layer onto the slab and lifted it off in several ways, and DFT relaxed only the highest point of the lowest one or two, with the height of its centre held and springs that keep its bonds from stretching far, which can raise it. A point whose layer then moved by over 0.8 Å is passed over, so the easiest way in may be lower. It lay 3.0 Å from the slab, and at -0.34 eV against the free molecule in rev-vdW-DF2. So no clear barrier over the gas was seen, but the potential may hide one further in.", "rates": {"about": "By transition-state theory, at kT/h over the highest in free energy of the top and the two sides, with no tunnelling, diffusion or count of equivalent paths. Where two fragments meet, a constant is per site, and is to be multiplied by both coverages. The adsorbate's atoms vibrate harmonically on a rigid slab, with imaginary modes and those under 50 cm⁻¹ raised to that, which understates the entropy of what is loosely bound. They leave out the layer's own vibrations and the entropy of its arrangements. The products apart have no energy here, so no rise to them is counted.", "°C": [200, 300, 400], "forward": {"rev-vdW-DF2_zero_point_change_to_the_top_eV": -0.03, "rev-vdW-DF2_prefactor_over_the_top_at_300_°C_per_s": "1.7e+14", "log10_rate_constant_per_s": {"rev-vdW-DF2": [2.0, 4.2, 5.7], "r²SCAN+rVV10": [1.5, 3.8, 5.4], "optB88-vdW": [3.8, 5.7, 7.1], "RPBE": [6.3, 7.8, 8.8], "range": [4.8, 4.0, 3.4], "range_without_RPBE": [2.3, 1.9, 1.7]}}, "from_the_gas": {"about": "Of an ideal gas that is trapped at every collision, and then either leaves or takes this step, on 15 sites a nm². It assumes a free way to where the path begins, which may be a ready hole in the layer, so the real chance may be orders of magnitude lower.", "collisions_per_site_and_s_at_10_Pa": [4500.0, 4100.0, 3700.0], "log10_chance_per_collision_if_the_way_in_is_free": {"rev-vdW-DF2": [0.0, 0.0, 0.0], "r²SCAN+rVV10": [0.0, 0.0, 0.0], "optB88-vdW": [0.0, 0.0, 0.0], "RPBE": [-2.7, -3.6, -4.2], "range": [2.7, 3.6, 4.2], "range_without_RPBE": [0.0, 0.0, 0.0]}}}, "in_rev-vdW-DF2": {"apart": {"MoO2(acac)2*": "Mo to 4 Mo; C to 3 Mo; C to 2 Mo; O to 1 Mo; O to 3 Mo (×2)"}, "along_the_path": {"before": {"eV_against_the_top_on_the_structures_mesh": -0.6, "parting_Mo1–O15_Å": 2.14, "bonded": "Mo to 4 Mo; O to 1 Mo; O to 3 Mo (×2)"}, "top": {"eV_against_the_top_on_the_structures_mesh": 0.0, "parting_Mo1–O15_Å": 2.1, "bonded": "Mo to 4 Mo; O to 1 Mo (×2); O to 3 Mo (×2)"}, "after": {"eV_against_the_top_on_the_structures_mesh": -0.61, "parting_Mo1–O15_Å": 2.05, "bonded": "Mo to 4 Mo; O to 3 Mo (×3); O to 1 Mo"}}, "at_the_top": {"bonds_to_the_slab_Å": {"Mo1–Mo(s)": [2.56, 2.91, 2.96, 3.07], "O7–Mo(s)": [2.23], "O15–Mo(s)": [2.17], "O30–Mo(s)": [2.07, 2.1, 2.2], "O31–Mo(s)": [2.07, 2.1, 2.12]}, "own_bonds_Å": {"C2–C6": 1.5, "C6–O7": 1.29, "C6–C8": 1.42, "C8–C10": 1.39, "C10–C11": 1.49, "Mo1–O15": 2.1, "C10–O15": 1.33, "C16–C20": 1.5, "Mo1–O21": 2.07, "C20–O21": 1.29, "C20–C22": 1.4, "C22–C24": 1.4, "C24–C25": 1.5, "Mo1–O29": 2.04, "C24–O29": 1.3, "Mo1–O30": 2.06, "Mo1–O31": 2.1}, "bader_charge_e": -1.63, "bader_charges_e": {"Mo1": 1.59, "C2": 0.0, "C6": 0.76, "O7": -1.18, "C8": -0.02, "C10": 0.61, "C11": 0.01, "O15": -1.18, "C16": 0.01, "C20": 0.73, "O21": -1.11, "C22": -0.01, "C24": 0.7, "C25": 0.01, "O29": -1.09, "O30": -1.06, "O31": -1.07}, "work_function_eV": {"the_layer_alone": 5.62, "with_it": 4.27}, "wavenumbers_cm-1": "122i 47 52 61 65 70 89 99 105 109 114 119 137 152 154 166 170 175 202 220 237 261 274 298 308 375 386 396 410 430 440 461 470 491 497 506 527 531 589 602 623 631 672 789 802 914 924 929 931 986 993 999 1000 1005 1008 1008 1014 1160 1168 1241 1270 1314 1332 1337 1338 1342 1344 1385 1406 1412 1416 1416 1421 1424 1427 1449 1493 1523 1534 2921 2923 2930 2940 3000 3000 3006 3008 3051 3052 3055 3056 3108 3120", "to_the_nearest_spectators_Å": ["H26–O(l) 2.40", "H13–O(l) 2.42", "H5–O(l) 2.59"], "structure_Å": "Mo1 0.00 0.00 1.96; C2 4.27 -1.24 3.77; H3 4.57 -0.87 4.76; H4 3.88 -2.26 3.84; H5 5.18 -1.28 3.13; C6 3.27 -0.35 3.10; O7 2.62 -0.85 2.12; C8 3.11 0.99 3.53; H9 3.76 1.33 4.33; C10 2.26 1.93 2.97; C11 2.29 3.36 3.38; H12 2.63 3.45 4.42; H13 3.01 3.92 2.76; H14 1.31 3.82 3.25; O15 1.37 1.60 2.03; C16 -2.55 2.54 4.36; H17 -1.76 3.21 4.73; H18 -3.31 2.38 5.14; H19 -3.03 3.04 3.50; C20 -1.95 1.26 3.87; O21 -0.82 1.38 3.26; C22 -2.59 0.03 4.10; H23 -3.54 0.04 4.62; C24 -2.00 -1.21 3.83; C25 -2.65 -2.49 4.27; H26 -3.16 -2.92 3.39; H27 -3.39 -2.33 5.06; H28 -1.89 -3.21 4.59; O29 -0.88 -1.37 3.19; O30 -1.89 -0.04 1.15; O31 0.55 -1.84 1.10; Mo(s) 1.06 1.74 -0.11; Mo(s) 2.02 -0.85 -0.03; Mo(s) -1.59 1.63 -0.10; Mo(s) -0.73 -0.99 -0.28; Mo(s) -3.45 -0.96 -0.10; Mo(s) 0.31 -3.53 -0.16; O(l) -3.73 -2.66 1.07; O(l) 4.15 5.20 1.05; O(l) 6.00 0.06 1.08"}}, "doubts": ["Some of these results are doubtful; see the notes after them."], "notes_on_the_results": {"doubts": ["In rev-vdW-DF2 1 of 4 starts of MoO2(acac)2* on the clean face didn't stay as they were. The lowest of those became MoO(acac)2* + O*, 0.04 eV below the given state, which may be short-lived."]}, "run_times": ["a search for a fragment's layers with the learned potential PET-MAD (137 atoms): 3,365 s on 16 vCPUs (AMD EPYC).", "anneals by molecular dynamics, and relaxations with a learned potential, and not DFT (116 atoms): 121 s on one shared H100.", "relaxations with a learned potential, and not DFT (116 atoms): 2 s on one shared H100.", "rev-vdW-DF2 relaxation of a slab in our DFT code, 4 runs (116 atoms): 97 to 156 s each on 16 vCPUs (AMD EPYC).", "rev-vdW-DF2 single point on a slab in our DFT code, with a search for lower electronic states, 2 runs (116 atoms): 69 to 389 s each on 16 vCPUs (AMD EPYC).", "a search for a fragment's poses with the learned potential PET-MAD (131 atoms): 2,301 s on 16 vCPUs (AMD EPYC).", "a search for a step's saddles with the learned potential PET-MAD, 3 runs (131 to 147 atoms): 2,277 to 4,847 s each on 16 vCPUs (AMD EPYC).", "a search for a fragment's poses among spectators with the learned potential PET-MAD (147 atoms): 2,351 s on 16 vCPUs (Intel Xeon).", "rev-vdW-DF2 search for a saddle and its ends in our DFT code, with the learned potential PET-MAD choosing the steps, 2 runs (147 atoms): 3,079 to 10,262 s each on 16 vCPUs (AMD EPYC, Intel Xeon).", "a run of our DFT code that needed more memory, 2 runs (116 to 147 atoms): 295 to 522 s each on 16 vCPUs (AMD EPYC, Intel Xeon).", "rev-vdW-DF2 single point on a slab in our DFT code, with a search for lower electronic states, 2 runs (116 to 147 atoms): 346 to 412 s each on 32 vCPUs (AMD EPYC).", "r²SCAN+rVV10 single point on a slab in our DFT code, with a search for lower electronic states, 2 runs (116 to 147 atoms): 479 to 671 s each on 16 vCPUs (AMD EPYC, Intel Xeon).", "optB88-vdW single point on a slab in our DFT code, with a search for lower electronic states, 2 runs (116 to 147 atoms): 127 to 157 s each on 16 vCPUs (AMD EPYC).", "RPBE single point on a slab in our DFT code, with a search for lower electronic states, 2 runs (116 to 147 atoms): 114 to 243 s each on 16 vCPUs (AMD EPYC, Intel Xeon).", "rev-vdW-DF2 force constants of an adsorbate by finite differences in our DFT code, 6 runs (147 atoms): 1,248 to 2,119 s each on 16 vCPUs (AMD EPYC, Intel Xeon)."]}